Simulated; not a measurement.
{"formula": "Cs2HgOH", "space_group": "P2_1/m", "property": "optical response and colour of a metal", "method": {"name": "r²SCAN+rVV10", "program": "dft", "known_error": "In our tests on 21 metals, its reflectance near 633 nm missed the measured one by 4 percentage points in the median, but by 19 to 28 in copper, TiN and AuAl₂, and in an earlier test by 38 in VN."}, "notes": ["The spectrum is that of independent particles, without local fields or spin–orbit coupling. The free electrons' damping isn't calculated, but taken as 0.1 eV. The transitions between bands are smeared by 0.1 eV, and their lifetimes, which would smooth peaks and dips, are left out.", "A reflectance is a flat surface's at normal incidence, and the colour is that of its mirror reflection in daylight. They and ε are means over polarisations. The film is free-standing and has that mean ε, and the sunlight is AM1.5G. The sphere is far smaller than the wavelength, and a value for a range is a mean over photon energy. The dip is the lowest clear local minimum from 390 to 750 nm, and its place is only rough.", "The lowest plasmon is taken as the first energy at which ε₁ rises through zero with an ε₂ under 2, or under 5 if that zero is sharp. The strongest peak of energy loss can lie far higher."], "structure": {"cell": {"a": 7.643, "b": 4.191, "c": 10.645, "beta": 109.69}, "sites": [["Cs", "2e", 0.1815, 0.25, 0.3641], ["Cs", "2e", 0.2152, 0.25, 0.9706], ["Hg", "2e", 0.6508, 0.25, 0.3048], ["O", "2e", 0.8275, 0.25, 0.8407], ["H", "2e", 0.6932, 0.25, 0.7992]], "relaxed_in": "r²SCAN+rVV10", "starting_structure": "a calculated one from the Alexandria database"}, "values": {"unscreened_plasma_energy_of_free_electrons_eV": 2.53, "least_unscreened_plasma_energy_over_polarisations_eV": 0.94, "polarisation_of_plasmon_and_onset": "in the direction in which the crystal conducts best", "lowest_plasmon_eV": 2.32, "interband_onset_eV": 0.33, "width_of_clear_window_above_plasmon_eV": 1.37, "reflectance_percent": {"450 nm": 4, "550 nm": 19, "633 nm": 29, "650 nm": 29}, "permittivity_at_633_nm": {"ε1": 0.82, "ε2": 1.2}, "dip_in_reflectance": {"wavelength_nm": 470, "reflectance_percent": 4}, "interband_ε2": {"0.5 eV": 9.6, "0.75 eV": 9.4, "1 eV": 5.0, "1.25 eV": 2.4, "1.5 eV": 1.2, "2 eV": 1.2, "3 eV": 0.58, "5 eV": 3.0}, "colour_CIELAB": {"L*": 50, "a*": 13, "b*": 44, "C*": 46}, "sunlight_absorbed_by_an_opaque_piece_percent": 64, "daylight_through_a_10_nm_film_percent": 91, "width_of_hyperbolic_range_eV": 0.59, "absorption_of_a_small_sphere_in_water_um2_per_um3": {"400 to 700 nm": 9.2, "700 to 1350 nm": 34}, "mean_interband_ε2_from_800_to_2500_nm": 5.8}, "ground_state": {"method": "r²SCAN+rVV10", "program": "dft", "energy_above_hull_meV_per_atom": 84, "magnetic_order": "none"}, "notes_on_the_results": {"notes": ["The free electrons' plasma energy is 2.53 eV (3.7 along b, 2.1 at 4° from a and 0.9 nearly perpendicular to the ab plane). The plasmon is given for light polarised in the direction in which the crystal conducts best. With the transitions between bands, the lowest plasmon lies at 2.32 eV, where that polarisation's ε₁ rises through zero and ε₂, with the free electrons' part, is 0.28.", "Up to 8 eV, the mean ε₂ of the transitions between bands has local peaks of 14 at 0.6 eV, 1.3 at 2.0 eV and 3.9 at 5.6 eV. For light polarised in the direction in which the crystal conducts best, the ε₂ of the transitions between bands first reaches 1 at 0.33 eV. It stays under 1 from the plasmon up to 3.69 eV, which is a clear window of 1.37 eV.", "At 633 nm, by axis, ε is −1.1 + 0.49i along b, 0.91 + 2.3i nearly perpendicular to the bc plane and 2.6 + 0.78i at 9° from c. Depending on the polarisation, the reflectance runs from 7 to 65%, a contrast of 58 points.", "Between 0.5 and 5 eV, a small sphere of it in water absorbs with its most prominent peak at 1.58 eV, where its cross-section for each volume is 83 μm² per μm³ and ε is −3.5 + 0.77i for the polarisation that absorbs most. The sphere's plasmon needs ε₁ near −3.5 and a small ε₂.", "From 1.57 eV to 2.16 eV the crystal is hyperbolic: ε₁ is negative for one polarisation and positive for another, and in both larger in size than ε₂. The loss matters least at 1.81 eV, where ε is −1.8 + 0.49i along b and 2.0 + 0.53i at 5° from c. Its lower end is set by the positive ε₁, and just beyond it ε is 0.73 + 0.82i perpendicular to the ab plane. Its upper end is set by the negative ε₁, and just beyond it ε is −0.42 + 0.43i along b."]}, "run_times": {"this_property": ["r²SCAN+rVV10 single point with independent-particle optics (10 atoms, 192 k-points, 48-point k-mesh for the optics, 132 bands, k·p interpolation between the k-points): 19 s on 16 vCPUs (Intel Xeon)."]}}